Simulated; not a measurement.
{"formula": "Ca2AgSbO6", "space_group": "P2_1/m", "property": "electronic permittivity and Born charges", "method": {"name": "HSE06 perturbation theory, with the ions held, on the structure from r²SCAN", "program": "dft", "known_error": "In our tests of HSE06 on 19 crystals without moments, the electronic permittivity was typically 2% from the measured one, and at worst 35% too low."}, "notes": ["The indices and the reflectance, at normal incidence, hold well below the gap and above the vibrations, and the polarisability is by Clausius and Mossotti's relation. A single permittivity is a mean over directions, and the single index and the reflectance follow from the mean electronic permittivity. The principal indices are listed lowest first, and the birefringence is their spread.", "Tensors have x along a and y in the plane of a and b, and a Born tensor is that of the atom at its site's listed position, with a row for each direction of the field. An element's sites are numbered in the structure's order.", "The structure's stability wasn't tested in HSE06.", "The values leave out spin–orbit coupling.", "The remaining notes are on the crystal's structure and ground state.", "In our tests on oxides and fluorides of Cu or Ag that is beyond divalent, the gap in r²SCAN was typically 45 to 65% narrower than HSE06's, which may itself be too wide."], "caution": "Some of these results are doubtful; see the notes after them.", "values": {"electronic_permittivity": 5.36, "refractive_index": 2.32, "principal_refractive_indices": [1.886, 2.478, 2.529], "birefringence": 0.643, "reflectance_below_the_gap": 0.158, "electronic_polarisability_Å3_per_formula_unit": 18.1, "electronic_permittivity_tensor": [[3.84, 0, 0.85], [0, 6.14, 0], [0.85, 0, 6.11]], "born_charges_e": [{"site": "Ag", "mean": 2.57, "tensor": [[1.13, 0.01, 0.6], [-1.1, 3.65, -1.18], [0.03, 0.15, 2.93]]}, {"site": "Ca1", "mean": 2.46, "tensor": [[2.45, 0, -0.02], [0, 2.39, 0], [-0.97, 0, 2.52]]}, {"site": "Ca2", "mean": 2.53, "tensor": [[2.29, 0, -0.22], [0, 2.37, 0], [0.23, 0, 2.94]]}, {"site": "Sb", "mean": 5.16, "tensor": [[5.43, -0.39, 0.31], [0.79, 5.13, 0.04], [3.1, -0.75, 4.93]]}, {"site": "O1", "mean": -2.25, "tensor": [[-1.84, 0, 0.06], [0, -3.15, 0], [-0.34, 0, -1.77]]}, {"site": "O2", "mean": -1.85, "tensor": [[-1.16, 0, 0.37], [0, -3.85, 0], [0.59, 0, -0.53]]}, {"site": "O3", "mean": -2.03, "tensor": [[-2.1, 0.03, -0.68], [-0.08, -1.32, -0.2], [-1.09, -0.11, -2.68]]}, {"site": "O4", "mean": -2.28, "tensor": [[-2.05, 0.18, 0.13], [0.02, -1.95, -0.23], [-0.23, -0.02, -2.83]]}]}, "structure": {"cell": {"a": 5.706, "b": 7.594, "c": 6.05, "beta": 102.91}, "sites": [["Ag", "2a", 0, 0, 0], ["Ca", "2e", 0.0303, 0.25, 0.5776], ["Ca", "2e", 0.5439, 0.25, 0.0445], ["Sb", "2d", 0.5, 0, 0.5], ["O", "2e", 0.5933, 0.25, 0.4437], ["O", "2e", 0.9034, 0.25, 0.9299], ["O", "4f", 0.157, 0.0415, 0.3294], ["O", "4f", 0.3776, 0.0536, 0.7668]], "relaxed_in": "r²SCAN", "starting_structure": "a calculated one from the Materials Project"}, "ground_state": {"method": "r²SCAN", "program": "dft", "energy_above_hull_meV_per_atom": 51, "magnetic_order": "none"}, "notes_on_the_results": {"notes": ["Where the gap without exact exchange is narrow or closed, as it is here, HSE06's electronic permittivity can be far off."]}, "run_times": {"this_property": ["HSE06 single point (20 atoms, 36 k-points): 25 s on 16 vCPUs (Intel Xeon).", "HSE06 DFPT permittivity and Born charges with their ground state (20 atoms, 36 k-points, further k-points of its own for the field's response): 2.2 min on 32 vCPUs (Intel Xeon).", "Together these used 79 vCPU-minutes."]}}